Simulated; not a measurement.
{"formula": "CuSi2P3", "space_group": "Cc", "property": "point defect", "of": {"defect": "Si on Cu's site"}, "method": {"name": "HSE06 supercell at one k-point, with the atoms held where r²SCAN left them after a search in PBEsol, and corrected for its size", "program": "VASP 6.6.1, with our DFT code for the band gap and the permittivities, and pydefect 0.10.1 for the correction", "known_error": "This sort of defect wasn't checked systematically, but donors' levels deeper than 0.1 eV were 0.3 eV from measured ones on average, and anion vacancies' 0.5 eV."}, "notes": ["Only the nearest neighbours are listed, so longer bonds may be left out."], "caution": "Some of these results are doubtful; see the notes after them.", "values": {"host_band_gap_eV": 0.98, "stable_charges": null, "transition_levels": [{"charges": "+3/+1", "above_valence_band_eV": null, "below_conduction_band_eV": null}, {"charges": "+1/0", "above_valence_band_eV": null, "below_conduction_band_eV": null}]}, "structure": {"cell": {"a": 6.383, "b": 11.104, "c": 6.389, "beta": 109.06}, "sites": [["Cu", "4a", 0, 0.0859, 0], ["Si", "4a", 0.0054, 0.249, 0.497], ["Si", "4a", 0.4834, 0.0824, 0.4958], ["P", "4a", 0.1176, 0.0832, 0.3729], ["P", "4a", 0.1245, 0.2526, 0.8769], ["P", "4a", 0.1267, 0.4183, 0.374]], "relaxed_in": "r²SCAN", "starting_structure": "a calculated one from the Alexandria database"}, "ground_state": {"method": "r²SCAN", "program": "our DFT code", "energy_above_hull_meV_per_atom": 0, "magnetic_order": "none"}, "notes_on_the_results": {"notes": ["Charges from +3 to +1 were calculated, in a supercell of 48 atoms whose images lie 9.8 Å apart. There, at one mean-value k-point, away from Γ, VASP relaxed twelve defect structures with PBEsol, and then, with r²SCAN, the best at each charge that the defect held. A relaxation stops, often at its first step in the second functional, once it is predicted to gain under 4 meV more in the first or 8 meV in the second, and that gain is counted. One that runs out of steps may have up to 50 meV left. The size correction (after Kumagai and Oba) uses a static permittivity of 12.4 to 13.1 by axis, from our DFT code's perturbation theory with r²SCAN. That functional gives this crystal a direct gap of only 0.52 eV, so the permittivity is a rough one, from a coarse k-mesh that avoids the points of high symmetry.", "VASP then ran HSE06 on two of the defect's structures and on the perfect cell, with the atoms held. Those are the states that were stable in r²SCAN or might become so, and the hybrid hasn't tested any other charge. The valence-band top is the perfect cell's highest level, moved by r²SCAN's step from its k-point to the true top, and the gap of 1.0 eV is HSE06's by our DFT code.", "The study in r²SCAN has these doubts. No charge more negative than +1 was calculated. The defect may rearrange again to take more carriers, so which of those are stable isn't known. The hybrid ran only on its structures, so a level beside a charge of 0 isn't settled here either.", "As the Fermi level rises through the gap, the defect's charge seems to go from +3 to +1, then 0. (+3/+1) isn't settled: at a charge of +2, no state was found that holds its electron, but with a calculated band mass of 0.38 free-electron masses that would be bound too tightly for a hydrogen-like model. Whatever that state's energy, the charges +3 and +1 cross 0.42 eV above the valence-band top and 0.56 eV below the conduction-band bottom. The charge of +1 may not be stable at all, since the state at a charge of +2 may lie lower. (+1/0) is shallow: no supercell had that charge, and a hydrogen-like model with a calculated band mass of 0.38 free-electron masses binds it by roughly 0.032 eV. No negative state was found to be stable in the gap.", "Counting from the valence-band top, the study from r²SCAN's energies, in the same gap, has (+3/+1) unsettled at 0.46 eV; (+1/0) shallow, about 0.032 eV from the conduction-band bottom by a hydrogen-like model. Not all of that study's levels are settled.", "At a charge of +3, it has 4 P at 2.24 to 2.32 Å, where Cu had 4 P at 2.26 Å. At a charge of +1, it has 3 P at 2.23 to 2.28 Å, where Cu had 4 P at 2.26 Å (of which 1 P is now 3.34 Å away), and lies 1.1 Å off the site.", "No run was made at a charge of 0, so a deeper state there isn't ruled out. No run was made at a negative charge, since the search stops where PBEsol shows no level of the defect's own for more electrons, so such a state isn't ruled out.", "The remaining notes are on the crystal's structure and ground state.", "At its size, the gap in r²SCAN is typically 20 to 40% too narrow, by our tests, and can be under half the real one."]}, "run_times": {"this_property": ["Our DFT code, r²SCAN single point (12 atoms, 36 k-points): 8 s on 4 vCPUs (AMD EPYC).", "Our DFT code, HSE06 single point with band energies (12 atoms, 80 k-points, bands at 4 k-points): 1.9 min on 16 vCPUs (AMD EPYC).", "Our DFT code, r²SCAN single point with band energies (12 atoms, 100 k-points, bands at 4 k-points): 13 s on 4 vCPUs (AMD EPYC).", "Our DFT code, r²SCAN DFPT permittivity and Born charges with their ground state (12 atoms, 36 k-points): 66 s on 16 vCPUs (AMD EPYC).", "Our DFT code, r²SCAN DFPT Γ-point phonons with their ground state (12 atoms, 36 k-points): 7.7 min on 16 vCPUs (AMD EPYC).", "pydefect, finite-size charge corrections, 16 runs: 2 to 3 s each on 4 vCPUs (AMD EPYC), summing to 33 s.", "Its runs, timed or not, include those on the perfect crystal, and the semilocal search for the defect's structures."]}}